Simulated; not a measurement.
{"formula": "CrSi2", "space_group": "Fddd", "property": "shifts of the vibrations at Γ with pressure", "method": {"name": "harmonic modes at Γ, from force constants by perturbation theory in r²SCAN, in cells with 1% less and more volume, with the shape and atoms relaxed", "program": "The DFT code, with our own scripts for the modes and their slopes", "known_error": "In our tests on 14 insulators without moments, half of 62 measured slopes, all under 10 cm⁻¹ per GPa, were met within 0.4, and nine in ten within 1.1."}, "notes": ["A Grüneisen parameter is −d ln ν/d ln V, and a slope is that times the frequency over the bulk modulus, both at zero pressure and 0 K.", "Polar modes are taken at their transverse frequencies.", "In our tests, two codes' Grüneisen parameters differed by up to 0.15 for lines above 170 cm⁻¹, and mostly by up to 0.4 for those from 90 to 150, and none under 90 was compared.", "The remaining notes are on the crystal's structure and ground state.", "r²SCAN puts the magnetic metals Cr, Fe and Co too low in energy beside many of their compounds, so one that has been made can seem unstable, most of all where that element is among its competing phases.", "In an intermetallic compound, boride, carbide or silicide of a transition metal, the gap in r²SCAN can be too wide as well as too narrow."], "caution": "The crystal's structure or ground state is in some doubt; see the notes after the results.", "structure": {"origin_choice": 2, "cell": {"a": 4.349, "b": 7.585, "c": 8.412}, "sites": [["Cr", "8a", 0.125, 0.125, 0.125], ["Si", "16f", 0.125, 0.4575, 0.125]], "relaxed_in": "r²SCAN", "starting_structure": "a calculated one from the Alexandria database"}, "values": {"highest_mode_slope_cm-1_per_GPa": 3.7, "highest_mode_gruneisen_parameter": 1.55, "least_gruneisen_parameter_of_modes_from_50_cm-1": 1.25, "modes": [{"frequency_cm-1": 185, "symmetry": "B3u", "allowed_in": "infrared", "gruneisen_parameter": 1.25, "slope_cm-1_per_GPa": 1.1, "kinetic_energy_and_motion": "Si 89%"}, {"frequency_cm-1": 253, "symmetry": "B2g", "allowed_in": "Raman", "gruneisen_parameter": 1.46, "slope_cm-1_per_GPa": 1.7, "kinetic_energy_and_motion": "Si 98%"}, {"frequency_cm-1": 290, "symmetry": "B3g", "allowed_in": "Raman", "gruneisen_parameter": 1.62, "slope_cm-1_per_GPa": 2.2, "kinetic_energy_and_motion": "Si 100%"}, {"frequency_cm-1": 302, "symmetry": "B2u", "allowed_in": "infrared", "gruneisen_parameter": 2.41, "slope_cm-1_per_GPa": 3.4, "kinetic_energy_and_motion": "Cr 52%, Si 48%; stretches Cr–Si"}, {"frequency_cm-1": 315, "symmetry": "B1u", "allowed_in": "infrared", "gruneisen_parameter": 1.74, "slope_cm-1_per_GPa": 2.5, "kinetic_energy_and_motion": "Si 59%, Cr 41%"}, {"frequency_cm-1": 321, "symmetry": "B3g", "allowed_in": "Raman", "gruneisen_parameter": 1.71, "slope_cm-1_per_GPa": 2.6, "kinetic_energy_and_motion": "Cr 98%"}, {"frequency_cm-1": 343, "symmetry": "B2g", "allowed_in": "Raman", "gruneisen_parameter": 1.81, "slope_cm-1_per_GPa": 2.9, "kinetic_energy_and_motion": "Cr 98%"}, {"frequency_cm-1": 361, "symmetry": "B1g", "allowed_in": "Raman", "gruneisen_parameter": 1.25, "slope_cm-1_per_GPa": 2.1, "kinetic_energy_and_motion": "Cr 62%, Si 38%"}, {"frequency_cm-1": 373, "symmetry": "B3u", "allowed_in": "infrared", "gruneisen_parameter": 1.9, "slope_cm-1_per_GPa": 3.3, "kinetic_energy_and_motion": "Si 59%, Cr 41%; stretches Cr–Si"}, {"frequency_cm-1": 381, "symmetry": "Au", "allowed_in": "neither Raman nor infrared", "gruneisen_parameter": 1.99, "slope_cm-1_per_GPa": 3.5, "kinetic_energy_and_motion": "Si 100%; stretches Si–Si and Cr–Si"}, {"frequency_cm-1": 390, "symmetry": "Ag", "allowed_in": "Raman", "gruneisen_parameter": 1.87, "slope_cm-1_per_GPa": 3.4, "kinetic_energy_and_motion": "Si 100%; stretches Si–Si and Cr–Si"}, {"frequency_cm-1": 423, "symmetry": "B1u", "allowed_in": "infrared", "gruneisen_parameter": 1.84, "slope_cm-1_per_GPa": 3.6, "kinetic_energy_and_motion": "Si 89%; stretches Cr–Si"}, {"frequency_cm-1": 430, "symmetry": "B3g", "allowed_in": "Raman", "gruneisen_parameter": 1.54, "slope_cm-1_per_GPa": 3.1, "kinetic_energy_and_motion": "Si 98%; stretches Si–Si"}, {"frequency_cm-1": 439, "symmetry": "B1g", "allowed_in": "Raman", "gruneisen_parameter": 1.84, "slope_cm-1_per_GPa": 3.8, "kinetic_energy_and_motion": "Si 62%, Cr 38%; stretches Cr–Si"}, {"frequency_cm-1": 512, "symmetry": "B1g", "allowed_in": "Raman", "gruneisen_parameter": 1.55, "slope_cm-1_per_GPa": 3.7, "kinetic_energy_and_motion": "Si 100%; stretches Si–Si"}], "bulk_modulus_GPa": 215, "percent_change_of_axes_for_1_percent_of_volume": {"a": 0.31, "b": 0.4, "c": 0.29}}, "measured": ["Measured on CrSi2 (P6222): bulk modulus 172 GPa (single crystal)."], "ground_state": {"method": "r²SCAN", "program": "dft", "energy_above_hull_meV_per_atom": 63, "magnetic_order": "none"}, "notes_on_the_results": {"notes": ["A separate calculation of its harmonic spectrum, by frozen waves, found no imaginary mode at its own wavevectors.", "The remaining notes are on the crystal's structure and ground state.", "The crystal lies 63 meV per atom above another structure of this formula, one from the Materials Project in space group I4/mmm.", "Another structure of this formula, a measured one (COD 1532201) in space group P6_422, lies 42 meV per atom below the crystal."]}, "run_times": {"this_property": ["r²SCAN relaxation in a fixed cell, 8 runs (6 atoms, 9×9×9 k-mesh): from 3 s (1 step) to 9 s (3 steps) on 16 vCPUs (AMD EPYC), summing to 50 s.", "r²SCAN DFPT Γ-point phonons with their ground state, 3 runs (6 atoms, 9×9×9 k-mesh): 23 to 27 s each on 16 vCPUs (Intel Xeon), summing to 75 s.", "Together these used 33 vCPU-minutes."]}}